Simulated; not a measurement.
{"formula": "CaMnP4O12", "space_group": "C2/c", "property": "lattice thermal conductivity", "of": {"temperature_K": 600}, "method": {"name": "the phonons' Boltzmann equation with three-phonon, four-phonon and isotope scattering but none by spins, and wave-like tunnelling between branches, on forces from r²SCAN+U", "program": "The DFT code, phono3py 4.13 and FourPhonon 1.3, with our own scripts for the force constants", "known_error": "In our tests near 300 K, some in PBEsol, crystals that were too anharmonic for this method or had imaginary modes came out at 0.3 to 4 times the measured value."}, "notes": ["The crystal is taken as perfectly ordered, and any mixing of its elements on one kind of site, as in a solid solution, would usually lower the conductivity, and greatly if their masses differ widely.", "The forces are those of the antiferromagnetic state that was calculated, at 0 K. Heat that the spins carry is left out, and so is their scattering of phonons. That scattering would lower the lattice's part, above all where the spins are disordered. In our test at 300 K, MnF₂, MnO and MnTe, and NiO and Fe₂O₃ with a U, came out at 0.7 to 1.4 times their measured conductivities, but Cr₂O₃ at 3.4 times.", "An element's sites are numbered in the order in which the structure lists them.", "Wavevectors q are in the reciprocal axes of the conventional cell.", "The remaining notes are on the crystal's structure and ground state.", "In our tests on oxides of divalent Mn or Ni, the gap in r²SCAN with a U was mostly too narrow, by up to 1.8 eV.", "r²SCAN+U can choose the wrong magnetic order, or give one to a crystal that really has none."], "caution": "Some of these results are doubtful; see the notes after them.", "values": {"conductivity_W_per_m_K": null}, "structure": {"cell": {"a": 12.406, "b": 8.751, "c": 10.178, "beta": 119.22}, "sites": [["Ca", "4e", 0, 0.5453, 0.25], ["Mn", "4c", 0.25, 0.25, 0], ["P", "8f", 0.0041, 0.2224, 0.4726], ["P", "8f", 0.1902, 0.0034, 0.6933], ["O", "8f", 0.0393, 0.3596, 0.4189], ["O", "8f", 0.051, 0.2436, 0.9253], ["O", "8f", 0.0878, 0.1211, 0.1702], ["O", "8f", 0.1217, 0.1129, 0.5504], ["O", "8f", 0.2109, 0.4248, 0.8269], ["O", "8f", 0.2271, 0.0851, 0.8355]], "relaxed_in": "r²SCAN+U (U = 1.7 eV on Mn)", "starting_structure": "a calculated one from the Materials Project"}, "ground_state": {"method": "r²SCAN+U", "program": "dft", "energy_above_hull_meV_per_atom": 1, "magnetic_order": "antiferromagnetic"}, "notes_on_the_results": {"notes": ["The conductivity isn't settled, since the calculation gives its phonons a mean width of 12.3% of their frequencies, which is too wide for the method, whose limit is 8%. That width may be the method's error, since the crystal has stiff bonds, with phonons up to 1353 cm⁻¹, and where such bonds swing, as in a molecular ion, this method can overstate four-phonon scattering. Without four-phonon scattering, whose calculated rates are unsure once they are so high, the mean width would be 4.3%. The fitted force constants give no imaginary phonon.", "The solution itself came to 1.05 W/(m K), as a mean over directions. That and the figures below may be far off, and count as no values. In our tests, crystals that were too anharmonic mostly came out at 0.4 to 0.9 times their measured conductivities, but CuI at 4 times. The force constants were fitted to the forces in 70 randomly displaced supercells, with Born charges found by perturbation theory with PBEsol+U, on the crystal as relaxed in that, with a U of 3.9 eV on Mn.", "By direction, the solution came to 0.94 W/(m K) along a, 1.15 along b and 0.96 along c, and its principal values are 0.90, 1.09 and 1.15. The lowest lies 26° from a.", "The heat capacity is 2.63 MJ/(m³ K). In displacements as large as classical thermal motion's, the cubic forces are 19% of the harmonic ones. The strongest bonds set that figure, which says little of a loosely held atom. Over all the modes, most of which carry little heat, the phonons' widths are on average 12.3% of their frequencies, and would be 4.3% without four-phonon scattering. Four-phonon collisions make 43% of the scattering of those that carry the heat.", "Half of the heat is carried by phonons below 98 cm⁻¹, and nine tenths below 540, in a spectrum that reaches 1353 and whose widest gap runs from 1150 to 1256. Half is carried by free paths of over 0.74 nm, in modes that hold 2.7% of the heat capacity. Half is carried by phonons that are faster than 1.8 km/s, and half by those that live longer than 0.45 ps. These medians follow whichever modes still carry the heat, so more scattering can raise them.", "By frequency, in steps of 200 cm⁻¹ from zero, the shares of the heat are 72, 13, 7, 2, 0 and 4%, with 2% above 1200. By branch, counted from the lowest at each wavevector, the first 6 carry 20, 14, 6, 1, 1 and 2%, and the other 102 together 56%.", "These are the 8 modes with the largest shares of the heat on this mesh of 150 wavevectors, each with its number of equivalent wavevectors, its frequency, speed and lifetime, and their joint share: branch 1 at q = (0, 0, 1/5), ×2, 23 cm⁻¹, 3.8 km/s, 4.3 ps, 4.6%; branch 1 at q = (0, 1/5, 1/5), ×4, 25 cm⁻¹, 2.5 km/s, 4.8 ps, 3.9%; branch 3 at q = (0, 1/5, 0), ×2, 46 cm⁻¹, 5.7 km/s, 1.4 ps, 3.4%; branch 1 at q = (1/3, 0, −1/5), ×2, 30 cm⁻¹, 3.2 km/s, 3.4 ps, 3.1%; branch 2 at q = (1/3, 1/5, −2/5), ×4, 44 cm⁻¹, 3.2 km/s, 2.2 ps, 2.7%; branch 1 at q = (1/3, 1/5, −1/5), ×4, 32 cm⁻¹, 2.5 km/s, 2.3 ps, 2.2%; branch 2 at q = (0, 1/5, 0), ×2, 32 cm⁻¹, 3.9 km/s, 1.9 ps, 2.1%; branch 2 at q = (1/3, 1/5, −1/5), ×4, 42 cm⁻¹, 3.4 km/s, 1.1 ps, 1.9%. The modes nearest Γ also stand for the longer waves that the mesh misses, so their shares, and those of the lowest frequencies, depend on the mesh. The four-phonon rates are sampled at random, so the lifetime and share of a mode that is scattered mostly that way can be far off.", "It would be 39% higher without four-phonon scattering, the same with one isotope of each element, and the same by relaxation times. Tunnelling between modes gives 75% of it, or 0.79 W/(m K), which is left out of the shares of the heat above. Our own correction for the longest sound waves, which phono3py's mesh samples poorly, gives 3% of the conductivity. In grains of 100 nm, whose walls scatter every phonon, it is 1.04 W/(m K), or 99% as much. That includes 0.79 W/(m K) of tunnelling, which was calculated again with the walls' scattering added to the modes' widths. Of the heat in those grains, tunnelling aside, half is carried below 103 cm⁻¹ and nine tenths below 542, and the lowest three branches carry 39%. With tunnelling, the conductivity within such a grain is 0.93 W/(m K) along a, 1.14 along b and 0.95 along c. Tunnelling isn't calculated again for the mean values without four-phonon scattering and with one isotope of each element, but is held at 0.79 W/(m K).", "By the fitted force constants, the lowest optical mode at Γ is 60 cm⁻¹, with 95% of its kinetic energy on O (42% on O4 and 30% on O3); and the lowest mode of the waves that double the cell, at the zone-boundary point q = (1, 0, 0), is 38 cm⁻¹, with 79% of its kinetic energy on O (32% on O4 and 22% on O3) and 10% on Mn. Under 40 cm⁻¹ the fit can be off by tens of cm⁻¹, and can hide a weak instability. A mode can be low because its atoms are heavy, so these shares needn't show which atom is held most loosely.", "At 600 K its phonons are strongly damped. Heat then also shifts their frequencies, which is left out, and can change the value by a third or more. The widths and the four-phonon share may be too high, and the conductivity too low, since the crystal has stiff bonds, with phonons up to 1353 cm⁻¹, and where such bonds swing, as in a molecular ion, this method can overstate four-phonon scattering.", "A separate calculation of its harmonic spectrum, by frozen waves, found no imaginary mode at its own wavevectors."]}, "run_times": {"this_property": ["Drawing of randomly displaced supercells: 5 s on 4 vCPUs (Intel Xeon).", "r²SCAN+U single point, 74 runs (spin-polarised): from 14 s (108 atoms, 2 k-points) to 1.7 min (180 atoms, 6 k-points) on 16 vCPUs (AMD EPYC), summing to 44 min.", "PBEsol+U single point, 2 runs (36 atoms, spin-polarised): 13 s (18 k-points) and 27 s (84 k-points) on 16 vCPUs (AMD EPYC).", "PBEsol+U relaxation (36 atoms, 18 k-points, spin-polarised, 7 steps): 23 s on 16 vCPUs (AMD EPYC).", "PBEsol+U single point with band energies, 2 runs (36 atoms, 84 k-points, spin-polarised): 38 s (bands at 44 k-points) and 89 s (bands at 111 k-points) on 16 vCPUs (AMD EPYC).", "PBEsol+U DFPT permittivity and Born charges with their ground state (36 atoms, 18 k-points, further k-points of its own for the field's response, spin-polarised): 1.8 min on 16 vCPUs (AMD EPYC).", "phono3py and FourPhonon, phonon Boltzmann transport with three-phonon scattering and randomly sampled four-phonon processes, after a fit of force constants to given forces (36 atoms, 150 three-phonon q-points): 14 min on 16 vCPUs (AMD EPYC).", "Together these used 17 vCPU-hours."]}}